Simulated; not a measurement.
{"property": "how strain changes a hop's barrier", "host": "zircon-type HfSiO4", "formula": "HfSiO4", "defect": "an interstitial Ga", "symbol": "Ga_i", "method": "Plane-wave PAW DFT, in a supercell of 180 sites with one k-point away from Γ, Gaussian smearing of 0.01 eV and no symmetry, at 0 K and without vibrations, dispersion or spin–orbit coupling. The starts are the lowest form and the highest saddle of the lowest path for long-range travel that a search with elastic bands had found in r²SCAN, without strain and with an older build. r²SCAN relaxed the atoms to 0.005 eV/Å without strain, and to 0.01 at each strain of the series. The saddle, to twice those forces, came from a minimum-mode search that tested its curvature and order once but not its ends, and was mostly followed by relaxations across that mode and our own Newton steps along it. HSE06 and PBEsol each moved the atoms again, without strain. Each method has its own lattice and elastic constants, and its cutoff's middle is 570 eV in r²SCAN, 510 eV in HSE06 and 510 eV in PBEsol. Each relaxed cell was searched for lower electronic states. A strained one starts from the unstrained structure and magnetic order, so another form may come lower under strain. Dipoles come from the stress less the perfect supercell's, averaged over the defect's own symmetry. Charged formation energies have Kumagai and Oba's correction, with r²SCAN's static permittivity and its slope in the strain. Their dipoles take the band edge's own slope, in place of the program's estimated offset. A barrier is a plain difference of energies.", "known_error": "This kind missed its check against measurements. The main methods missed five measured migration volumes, all small, by 93% of their mean size on average. Only one was in a host with a gap, germanium, where r²SCAN has the right sign but over twice the size. No saddle's anisotropy was checked. A migration volume can depend on the supercell's size, mostly in oxides and Ge. In r²SCAN a larger supercell changed 13 of 77 migration volumes by over 10% and 0.5 Å³, with a median of 19% among those. Ten of them were among the 32 in oxides, and two among the five in Ge.", "definitions": "Strain and stress are positive in tension. The conventional cell's a lies along x and its b in the plane of x and y, and tensors are listed as xx, yy, zz, yz, xz and xy. The elastic dipole is minus the formation energy's slope in the strain, with the atoms' chemical potentials fixed. The relaxation volume is that energy's slope in the pressure, where 1 Å³ is 6.24 meV/GPa. It's the crystal's change of volume at a fixed number of sites. An atom's listed neighbours are only its nearest, and may leave out bonds that are over about a tenth longer. A charged defect's values depend on where its electrons go, and have the Fermi level tied to the valence band's top unless they name the conduction band. Where a strain splits either edge, dipoles and slopes take its mean. The barrier is the saddle's energy over the lowest form's, which needn't lie beside it, and leaves out the defect's formation. The migration dipole is the saddle's less the mean over the lowest form's orientations, and a positive migration volume means that pressure raises the barrier. Under biaxial strain the crystal is a film on the named plane with a free face, and under uniaxial stress a bar along the named direction with free sides, both by linear elasticity. Slopes are for the printed orientation under each equivalent plane or direction. The series takes at each sign the one that lowers the energy most, as if the defect could turn, and does so for the form and the saddle separately, so it gives the easiest copy of this hop, which needn't be enough for long-range travel. The barrier's slopes hold only while a strain splits the lowest form's orientations by less than kT.", "notes": ["This charge needn't be the stable one at a given Fermi level.", "Without strain, one such path runs only along one line, or any equivalent one, and the search found none as low that spreads further."], "host_crystal": {"space_group": "I4_1/amd", "a_b_c_Å": {"r²SCAN": [6.581, 6.581, 5.971], "HSE06": [6.591, 6.591, 5.958], "PBEsol": [6.582, 6.582, 5.965]}, "volume_per_atom_Å3": {"r²SCAN": 10.78, "HSE06": 10.78, "PBEsol": 10.77}, "bulk_modulus_GPa": {"r²SCAN": 235, "HSE06": 231, "PBEsol": 226}, "elastic_constants_in_r²SCAN_GPa": {"C11": 448, "C12": 69, "C13": 156, "C33": 501, "C44": 117, "C66": 53}, "band_gap_eV": {"r²SCAN": 5.99, "HSE06": 7.24, "PBEsol": 5.37}, "gap_under_pressure_meV_per_GPa": {"r²SCAN": 24.8, "HSE06": 24.6, "PBEsol": 22.8}}, "lowest_form": {"charge": 3, "net_spin_μB": 0, "structure_in_r²SCAN": {"point_group_within_0.1_Å": "2", "in_words": "One Ga lies between the sites, with 6 O at 1.87 to 2.05 Å and 2 Si at 2.54 Å. The host's other largest moves are O by 0.37 Å and O by 0.37 Å.", "nearest_atoms_Å": ["Ga 0.00 0.00 0.00", "O 1.82 -0.30 0.30", "O -1.82 -0.30 -0.31", "O -0.40 1.58 1.13", "O 0.39 1.58 -1.13", "O 0.36 -1.35 -1.49", "O -0.36 -1.35 1.49", "Si -1.80 -1.62 0.74", "Si 1.80 -1.63 -0.75"]}, "Bader_charges_and_volumes_in_r²SCAN": "Ga +1.97 e and 6.5 Å³; the perfect host's Hf +2.81 e and 9.4 Å³; the perfect host's O -1.53 e and 13.1 Å³; the perfect host's Si +3.32 e and 2.8 Å³", "elastic_dipole_eV": {"r²SCAN": [22.7, 12.1, 13.0, 0.0, -1.0, 0.0], "HSE06": [22.6, 11.9, 13.5, 0.0, -1.0, 0.0], "PBEsol": [21.3, 11.6, 13.0, 0.0, -1.5, 0.0]}, "relaxation_volume_Å3": {"r²SCAN": 11.2, "HSE06": 11.4, "PBEsol": 11.1}, "relaxation_volume_with_the_Fermi_level_at_the_conduction_band_Å3": {"r²SCAN": 23.1, "HSE06": 23.2, "PBEsol": 22.1}}, "saddle": {"charge": 3, "net_spin_μB": 0, "structure_in_r²SCAN": {"point_group_within_0.1_Å": "2", "in_words": "One Ga lies between the sites, with 4 O at 1.82 to 1.87 Å and 1 Si at 2.49 Å. The host's other largest moves are Hf by 0.33 Å.", "nearest_atoms_Å": ["Ga 0.00 0.00 0.00", "O 0.37 1.72 0.48", "O -1.72 -0.36 -0.47", "O 1.57 -0.38 -0.95", "O 0.38 -1.57 0.95", "Si 1.76 -1.76 0.01", "Hf -1.94 1.94 0.00"]}, "Bader_charges_and_volumes_in_r²SCAN": "Ga +1.93 e and 7.2 Å³", "elastic_dipole_eV": {"r²SCAN": [20.4, 20.4, 13.3, 0.6, 0.6, 0.1], "HSE06": [20.3, 20.3, 13.6, 0.6, 0.6, 0.1], "PBEsol": [19.3, 19.3, 13.0, 0.9, 0.9, 0.1]}, "relaxation_volume_Å3": {"r²SCAN": 12.8, "HSE06": 13.1, "PBEsol": 12.6}, "relaxation_volume_with_the_Fermi_level_at_the_conduction_band_Å3": {"r²SCAN": 24.7, "HSE06": 24.9, "PBEsol": 23.6}}, "hop": {"largest_moves_between_its_ends": "Ga by (0.1, 0.1, 1.5) Å", "barrier_eV": {"r²SCAN": 0.31, "HSE06": 0.3, "PBEsol": 0.29}, "migration_dipole_eV": {"r²SCAN": [3.0, 3.0, 0.3, 0.6, 0.6, 0.1], "HSE06": [3.1, 3.1, 0.1, 0.6, 0.6, 0.1], "PBEsol": [2.8, 2.8, 0.0, 0.9, 0.9, 0.1]}, "migration_volume_Å3": {"r²SCAN": 1.6, "HSE06": 1.7, "PBEsol": 1.5}, "slopes_of_the_barrier": {"meV_per_%_of_biaxial_strain": {"(0 0 1)": {"r²SCAN": -58, "HSE06": -60, "PBEsol": -55}}, "meV_per_%_of_strain_under_uniaxial_stress": {"[1 0 0], [0 1 0]": {"r²SCAN": -27, "HSE06": -29, "PBEsol": -26}}}, "classical_rates_with_an_assumed_prefactor_of_1e13_per_s": {"at_400_°C": {"log10_of_hops_per_s": {"r²SCAN": 10.7, "HSE06": 10.7, "PBEsol": 10.9}, "factor_at_1_GPa_of_pressure": {"r²SCAN": 0.84, "HSE06": 0.83, "PBEsol": 0.85}, "range_of_the_methods_in_decades": 0.2}}}, "agreement_of_the_methods": "Each of the defect's volumes and slopes has 3 methods. Of the 7 that aren't close to zero, they agree on every sign, and their range is a median 5% of the largest size.", "series_in_r²SCAN": {"hydrostatic_pressure": {"volume_change_%": [-1.5, 0.0, 1.5], "pressure_GPa": [3.67, 0.0, -3.39], "lowest_form": {"mean_distance_from_Ga_to_its_6_nearest_O_Å": [1.96, 1.967, 1.973]}, "saddle": {"mean_distance_from_Ga_to_its_4_nearest_O_Å": [1.843, 1.846, 1.849]}, "barrier_eV": [0.344, 0.308, 0.273]}, "biaxial_strain_on_(0 0 1)": {"strain_%": [-2.0, -1.0, 0.0, 1.0, 2.0], "stress_GPa": [-9.27, -4.41, 0.0, 3.98, 7.53], "volume_change_per_unit_strain": 1.38, "lowest_form": {"mean_distance_from_Ga_to_its_6_nearest_O_Å": [1.951, 1.959, 1.967, 1.975, 1.984]}, "saddle": {"mean_distance_from_Ga_to_its_4_nearest_O_Å": [1.834, 1.84, 1.846, 1.852, 1.86]}, "barrier_eV": [0.43, 0.367, 0.308, 0.252, 0.195]}, "uniaxial_stress_along_[1 0 0]_unless_another_is_named": {"strain_%": [-1.0, 0.0, 1.0], "stress_GPa": [-4.13, 0.0, 3.83], "volume_change_per_unit_strain": 0.65, "lowest_form": {"direction": ["[0 1 0]", null, "[1 0 0]"], "mean_distance_from_Ga_to_its_6_nearest_O_Å": [1.961, 1.967, 1.968]}, "saddle": {"mean_distance_from_Ga_to_its_4_nearest_O_Å": [1.843, 1.846, 1.849]}, "barrier_eV": [0.393, 0.308, 0.338]}}, "run_times": ["r²SCAN relaxation and search for lower states of the perfect supercell, in the DFT code (180 atoms): 201 s on 16 vCPUs (AMD EPYC).", "r²SCAN relaxation and search for lower states, in the DFT code (181 atoms): 217 s on 16 vCPUs (Intel Xeon).", "r²SCAN relaxations and searches for lower states under strain of the perfect supercell, in the DFT code, 4 runs (180 atoms): 239 to 641 s each on 16 vCPUs (AMD EPYC).", "r²SCAN relaxations and searches for lower states under strain, in the DFT code (181 atoms): 2,384 s on 16 vCPUs (Intel Xeon).", "r²SCAN saddle search and search for lower states, in the DFT code (181 atoms): 1,713 s on 16 vCPUs (Intel Xeon).", "r²SCAN saddle searches and searches for lower states under strain, in the DFT code (181 atoms): 1,557 s on 16 vCPUs (AMD EPYC).", "HSE06 relaxation and search for lower states of the perfect supercell, in the DFT code (180 atoms): 38 s on one H200.", "HSE06 relaxation and search for lower states, in the DFT code (181 atoms): 49 s on one H100.", "HSE06 saddle search and search for lower states, in the DFT code (181 atoms): 44 s on one H100.", "PBEsol relaxation and search for lower states of the perfect supercell, in the DFT code (180 atoms): 111 s on 8 vCPUs (AMD EPYC).", "PBEsol relaxation and search for lower states, in the DFT code (181 atoms): 288 s on 8 vCPUs (Intel Xeon).", "PBEsol saddle search and search for lower states, in the DFT code (181 atoms): 180 s on 8 vCPUs (Intel Xeon)."]}